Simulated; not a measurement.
{"material": "amorphous Sn₇₇W₁₄Ge₉ oxide", "family": "amorphous oxide semiconductors", "design": {"base": "Sn", "second": "Ge", "second_percent": 9, "third": "W", "third_percent": 14, "fourth": null, "fourth_percent": 0}, "nominal_atomic_percent": {"Ge": 2.87, "O": 68.15, "Sn": 24.52, "W": 4.46}, "method": "One cell of this glass, which learned potentials quenched from the melt and DFT then relaxed. One cell's values scatter about the glass's. Springs kept the hot anions from pairing. So fast a quench leaves more disorder than a real glass has, and the composition may really crystallise or unmix. VASP then calculated the cells in r²SCAN+rVV10 at one k-point, without spin. A cell counts as relaxed if no force is over 0.15 eV/Å. A learned potential proposes how the ions follow a strain or a field, and directions in which it slides are pinned. That can leave one cell's modulus a fifth too high. The moduli are Voigt's averages, an upper bound. Neighbours are counted within 1.32 times the cation's usual distance to its three nearest anions, and their means are over the cations. The mean bond length averages each kind of bond's median. The formation energy is from the elements' crystals and molecules, whose runs had their own cutoff and k-meshes, with no correction. The electrons' responses are plain r²SCAN's. ε∞ is from our DFT code, by perturbation theory on a 3×3×3 mesh, with the cells as VASP had relaxed them. The ions' part of κ is VASP's, with Born charges from a finite field at one k-point. The spectrum is VASP's, of independent electrons on a 3×3×3 mesh, with the empty bands raised by HSE06's shift. Tauc's line is fitted where α is 30,000 to 200,000 per cm, and no gap is given where it ends well below the cells' lowest transitions. The index is at 633 nm, from our DFT code's ε∞, with that spectrum's dispersion.", "check_against_measurements": {"summary": "Against measurements on dense films and bulk glasses of oxides and oxynitrides, this method's mean error, and its root-mean-square error in a change, were: density 1% low and 5% (45 cases); Young's modulus 18% low and 21% (29 cases); index 1% high and 3% (34 cases); dielectric constant κ 3% low and 37% (76 cases); Tauc gap 13% low and 23% (31 cases, and 1 with no value). Over amorphous materials of all sorts, they were 1% high and 2% for 50 bond lengths, and 1% high and 13% for 53 coordination numbers. No formation energy or thermal conductivity was compared. Those cases had ε∞ from VASP's finite field at one k-point, so the index and κ with our DFT code's ε∞ haven't been compared with measurements.", "properties": {"density": {"bar": "met", "least_change_taken_as_resolved": "12%"}, "Young's modulus": {"bar": "missed, with an error in a change of 21% (23% among films), against a bar of 11% and 64% for predicting no change", "least_change_taken_as_resolved": "26%"}, "refractive index": {"bar": "missed, with an error in a change of 4.1% among films, against a bar of 3.5% and 19% for predicting no change", "least_change_taken_as_resolved": "7%"}, "dielectric constant κ": {"bar": "missed, with an error in a change of 37% (45% among films), against a bar of 15% and 90% for predicting no change", "least_change_taken_as_resolved": "57%"}, "mean bond length": {"bar": "missed, with an error in a change of 2.7% among films, against a bar of 2% and 22% for predicting no change", "least_change_taken_as_resolved": "4%"}, "mean coordination number": {"bar": "missed, with an error in a change of 13% (15% among films), against a bar of 10% and 69% for predicting no change", "least_change_taken_as_resolved": "17%"}}}, "atoms_in_the_cell": {"Ge": 3, "O": 68, "Sn": 25, "W": 4}, "density_g_per_cm3": 6.17, "youngs_modulus_gpa": 89.072, "mean_coordination": 5.469, "mean_bond_length_angstrom": 2.016, "formation_energy_ev_per_atom": -1.783, "static_dielectric_constant": 13.474, "refractive_index": 2.035, "tauc_gap_ev": 2.978, "bulk_modulus_gpa": 69.591, "shear_modulus_gpa": 34.613, "electronic_dielectric_constant": 3.961, "hse06_gap_between_levels_at_gamma_ev": 2.848, "failures": [], "structure_from_the_learned_potential": {"cubic_cell_side_angstrom": 11.08, "positions_angstrom": {"Ge": [[2.252, 8.712, 6.496], [3.198, 3.068, 7.603], [5.618, 6.076, 5.624]], "O": [[2.151, 9.527, 10.163], [2.153, 4.561, 7.651], [7.503, 3.728, 2.788], [4.703, 3.84, 2.005], [2.987, 3.493, 4.161], [9.925, 3.188, 1.186], [8.154, 10.752, 9.297], [3.533, 7.0, 9.58], [8.272, 3.482, 7.648], [3.436, 7.055, 3.484], [6.064, 8.315, 2.292], [6.224, 7.63, 4.978], [6.844, 2.71, 0.489], [5.679, 5.517, 3.846], [1.445, 1.514, 1.054], [8.88, 2.397, 5.123], [9.605, 4.58, 3.943], [9.897, 0.229, 0.522], [10.552, 5.903, 8.392], [1.608, 4.462, 2.162], [1.778, 7.167, 7.319], [5.246, 1.15, 1.942], [2.635, 7.928, 1.079], [6.805, 4.828, 6.171], [7.153, 4.928, 9.715], [9.192, 5.52, 0.162], [8.305, 6.842, 3.25], [6.482, 1.994, 8.872], [8.62, 8.391, 0.394], [9.696, 6.183, 5.902], [8.262, 1.114, 2.9], [0.168, 2.366, 3.834], [6.476, 10.387, 4.026], [1.008, 5.85, 4.829], [10.137, 8.481, 4.18], [4.684, 2.798, 6.599], [0.855, 9.595, 2.189], [6.636, 5.99, 1.192], [0.283, 0.0, 5.028], [5.647, 6.594, 7.529], [9.342, 2.319, 9.83], [8.275, 7.576, 8.854], [4.107, 9.668, 3.564], [0.894, 1.155, 9.281], [3.929, 5.632, 5.878], [6.032, 8.026, 10.183], [7.259, 10.578, 0.887], [10.121, 0.907, 7.197], [3.961, 8.401, 6.48], [8.74, 10.387, 5.409], [7.076, 1.043, 6.687], [4.388, 10.252, 8.898], [4.4, 10.057, 0.67], [4.416, 4.316, 8.544], [2.859, 0.992, 3.586], [6.375, 9.719, 7.032], [10.437, 8.777, 7.073], [10.757, 3.718, 6.486], [4.472, 0.146, 6.018], [0.048, 6.695, 2.153], [10.491, 9.383, 10.037], [5.872, 2.174, 4.185], [1.764, 10.142, 7.322], [3.606, 1.639, 8.637], [0.657, 3.984, 10.468], [1.506, 8.767, 4.926], [2.166, 2.088, 6.384], [0.382, 7.046, 10.581]], "Sn": [[2.637, 5.352, 3.743], [0.22, 5.351, 0.689], [6.45, 8.262, 8.26], [7.653, 6.766, 10.685], [6.332, 3.928, 8.087], [0.189, 1.869, 5.872], [3.985, 1.831, 4.945], [0.511, 5.519, 6.784], [0.111, 2.074, 10.818], [10.264, 6.468, 3.921], [5.612, 10.312, 2.153], [8.499, 1.473, 8.15], [9.346, 2.773, 3.076], [5.213, 9.417, 5.28], [3.933, 8.569, 10.646], [10.357, 7.758, 8.873], [3.57, 6.119, 7.871], [0.833, 8.762, 0.416], [7.489, 0.913, 4.727], [8.376, 3.709, 10.9], [2.414, 11.069, 8.947], [1.854, 2.442, 2.696], [5.366, 0.601, 7.818], [2.439, 8.724, 3.027], [8.838, 4.309, 5.873]], "W": [[8.679, 10.202, 10.965], [6.615, 6.725, 2.837], [10.338, 9.678, 5.485], [6.043, 2.772, 2.173]]}}, "structure_relaxed_by_dft": {"cubic_cell_side_angstrom": 11.047, "positions_angstrom": {"Ge": [[2.229, 8.697, 6.478], [3.204, 3.067, 7.612], [5.596, 6.049, 5.608]], "O": [[2.128, 9.496, 10.128], [2.145, 4.548, 7.638], [7.479, 3.754, 2.762], [4.656, 3.815, 1.996], [2.984, 3.482, 4.176], [9.903, 3.17, 1.179], [8.127, 10.708, 9.26], [3.503, 6.976, 9.562], [8.262, 3.459, 7.622], [3.43, 7.068, 3.489], [6.028, 8.277, 2.272], [6.2, 7.597, 4.943], [6.82, 2.679, 0.484], [5.616, 5.482, 3.831], [1.467, 1.52, 1.032], [8.851, 2.389, 5.102], [9.59, 4.572, 3.931], [9.877, 0.234, 0.52], [10.502, 5.855, 8.381], [1.625, 4.48, 2.168], [1.752, 7.159, 7.315], [5.211, 1.146, 1.932], [2.622, 7.907, 1.083], [6.789, 4.803, 6.144], [7.135, 4.904, 9.677], [9.173, 5.501, 0.178], [8.264, 6.792, 3.242], [6.473, 1.983, 8.866], [8.601, 8.352, 0.399], [9.66, 6.173, 5.895], [8.185, 1.147, 2.863], [0.177, 2.368, 3.806], [6.461, 10.353, 4.014], [1.016, 5.834, 4.823], [10.095, 8.46, 4.162], [4.705, 2.765, 6.614], [0.839, 9.605, 2.177], [6.587, 5.95, 1.163], [0.305, 0.011, 4.98], [5.629, 6.576, 7.499], [9.318, 2.323, 9.791], [8.258, 7.526, 8.817], [4.084, 9.662, 3.566], [0.882, 1.163, 9.238], [3.899, 5.603, 5.862], [6.009, 7.996, 10.153], [7.23, 10.537, 0.882], [10.109, 0.865, 7.149], [3.937, 8.36, 6.457], [8.717, 10.376, 5.37], [7.062, 1.038, 6.673], [4.376, 10.21, 8.874], [4.37, 10.041, 0.67], [4.407, 4.314, 8.534], [2.841, 0.981, 3.577], [6.375, 9.68, 7.005], [10.428, 8.755, 7.049], [10.735, 3.696, 6.463], [4.47, 0.138, 6.01], [0.048, 6.703, 2.138], [10.45, 9.357, 9.998], [5.849, 2.175, 4.176], [1.771, 10.15, 7.285], [3.601, 1.638, 8.649], [0.678, 3.971, 10.434], [1.473, 8.747, 4.909], [2.186, 2.074, 6.38], [0.399, 7.018, 10.535]], "Sn": [[2.674, 5.347, 3.772], [0.239, 5.339, 0.687], [6.45, 8.231, 8.239], [7.631, 6.735, 10.657], [6.317, 3.9, 8.06], [0.215, 1.858, 5.843], [3.964, 1.819, 4.946], [0.508, 5.499, 6.775], [0.107, 2.07, 10.784], [10.24, 6.457, 3.91], [5.589, 10.278, 2.148], [8.497, 1.452, 8.119], [9.314, 2.775, 3.064], [5.201, 9.378, 5.266], [3.914, 8.552, 10.611], [10.337, 7.724, 8.836], [3.554, 6.111, 7.85], [0.81, 8.734, 0.422], [7.461, 0.911, 4.709], [8.345, 3.694, 10.876], [2.404, 11.045, 8.93], [1.87, 2.451, 2.675], [5.358, 0.603, 7.807], [2.419, 8.728, 3.018], [8.817, 4.298, 5.858]], "W": [[8.658, 10.167, 10.931], [6.571, 6.679, 2.819], [10.319, 9.664, 5.463], [6.015, 2.762, 2.176]]}}, "run_times": ["r²SCAN response to a field in our DFT code, 4 runs (98 to 101 atoms): 30 to 33 s each on one H100."]}